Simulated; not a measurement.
{"formula": "Hf3Cu4Ga4", "space_group": "Immm", "property": "plasma frequency and Fermi velocity", "method": {"name": "r²SCAN", "program": "The DFT code and BoltzTraP2 26.3.1", "known_error": "In our tests on 28 metals, its plasma frequencies missed the measured ones by 13% in the median and were mostly too high, most of all in the magnets Fe and FeSn, at 1.7 and 2.6 times the measured."}, "notes": ["BoltzTraP2 interpolated the bands from 520 irreducible k-points. The sums over the Fermi surface are at 300 K, without spin–orbit coupling. The plasma frequency is Drude's, unscreened. All electrons are taken to have one mean free path λ, which isn't calculated. Correlations that make electrons heavier are left out."], "values": {"plasma_frequency_eV": 3.51, "rms_fermi_velocity_1e5_m_per_s": 4.99, "resistivity_times_mean_free_path_1e-16_ohm_m2": 21.2, "lowest_plasma_frequency_eV": 3.21, "highest_plasma_frequency_eV": 4.02, "resistivity_times_mean_free_path_along_best_axis_1e-16_ohm_m2": 17.9, "resistivity_times_mean_free_path_along_worst_axis_1e-16_ohm_m2": 24.3}, "structure": {"cell": {"a": 4.017, "b": 6.397, "c": 13.206}, "sites": [["Hf", "2a", 0, 0, 0], ["Hf", "4j", 0.5, 0, 0.3755], ["Cu", "8l", 0, 0.3046, 0.3259], ["Ga", "4h", 0, 0.1975, 0.5], ["Ga", "4i", 0, 0, 0.2145]], "relaxed_in": "r²SCAN", "starting_structure": "a calculated one from the Alexandria database"}, "ground_state": {"method": "r²SCAN", "program": "dft", "energy_above_hull_meV_per_atom": 3, "magnetic_order": "none"}, "notes_on_the_results": {"notes": ["The plasma frequency is 4.02 eV along a, 3.23 along b and 3.21 along c, with a root mean square of 3.51. On their own k-mesh, these sums have 0.29 states per eV and atom at the Fermi level.", "The resistivity times λ is 17.9 × 10⁻¹⁶ Ω m² along a, 22.5 along b and 24.3 along c, with a harmonic mean of 21.2."]}, "run_times": {"this_property": ["r²SCAN single point with band energies, 5 runs (11 atoms, 240 k-points): from 9 s (bands at 77 k-points) to 25 s (bands at 320 k-points) on 16 vCPUs (AMD EPYC), summing to 88 s.", "BoltzTraP2, band interpolation and Boltzmann transport, 3 runs (11 atoms): from 4 s (5 bands, 77 irreducible k-points) to 5 s (6 bands, 520 irreducible k-points) on 4 vCPUs (Intel Xeon), summing to 13 s.", "Together these used 24 vCPU-minutes."]}}